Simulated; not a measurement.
{"material": "amorphous SiO₂/largely crystalline HfO₂ with an oxide layer of Ce", "family": "dipole layers between amorphous silica and largely crystalline hafnia", "design": {"dopant": "Ce", "codopant": null, "share": 50}, "added_cations_1e14_per_cm2": {"Ce": 7.26}, "method": "Learned potentials made this structure. NEP89 quenched the two films, and PET-MAD relaxed them, and then, with every mass set to 25 u, melted the middle of the stack at 5000 K, held it at 3200 K for 4.5 ps, cooled it to 1400 K in 9 ps and then to 100 K, and relaxed it. r²SCAN at 500 eV (PAW, Γ point, dipole correction) then relaxed it for up to 12 steps, towards 0.12 eV/Å. Atoms tagged 0 stayed where the potentials put them, and those tagged 2 moved as one body. The undoped stacks' and crystalline oxides' values were calculated beforehand in the DFT code, with the same PAW files. A threshold shift is the vacuum step of a blank, which is the same stack with a layer of HfO₂, less this stack's.", "check_against_measurements": "This method missed its check: for six elements, differences between mean shifts were 0.32 V off, where 0.25 was allowed and predicting no change gives 0.44. That supports a large change's direction, and not its size. The other quantities are unchecked. No measured shift was compared for Ce.", "limits": "There is no silicon channel, gate metal or fixed charge, and the layer was put at the interface by hand. The potentials have no explicit long-range electrostatics. PET-MAD's energies favour large dipoles more than r²SCAN's do, so it probably exaggerates differences between layers. The slab's free faces can set its gap. The melt's height is fixed by an assumed volume for each oxide, which the added thickness mostly repeats.", "note": "This is one small glass. Its step scatters from glass to glass by 0.6 to 1.2 V, depending on the layer, so only the mean of many is a prediction. A state's shares are as the DFT code divides it among the atoms, and another division would give other shares.", "zero_of_the_shifts": "The blank only adds HfO₂ to HfO₂, which should shift nothing, yet its vacuum step lies 0.26 ± 0.05 V from that of the stack with no layer, for an unknown cause. So the zero of these shifts is unsure by about that much, and those from the blank were mostly more negative than the measured ones.", "threshold_shift_of_all_cells_V": {"mean": -0.481, "standard_error": 0.057, "cells": 124, "mean_from_the_stack_with_no_layer": -0.22}, "r2SCAN": {"vacuum_step_hafnia_less_silica_eV": -1.083, "slab_gap_eV": 1.059, "highest_filled_state_shares": {"O": 0.95, "Si": 0.0, "Hf": 0.04, "Ce": 0.0}, "lowest_empty_state_shares": {"O": 0.04, "Si": 0.0, "Hf": 0.0, "Ce": 0.95}, "threshold_shift_V": -0.505, "largest_force_left_eV_per_angstrom": 0.247, "dopants": {"Ce": {"effective_coordination_number": 4.96, "oxygen_bond_angstrom": 2.229, "share_of_its_oxygens_on_Si": 0.58, "share_of_its_oxygens_on_Hf": 0.47}}, "Si_O_Si_bridges": 38, "oxygens_on_one_Si": 20, "O_O_bonds": 0}, "structure_from_the_learned_potentials": {"cell_angstrom": [10.5, 10.5, 30.0], "elements": "O Si O O Si O O O O O O O Si Si O O Si Si O O Si O O O O O O Si Si O Si Si O Si Si Si O Si O O O Si Si O O O O O Si Si O O Si Si O O O O O O Si O O O O Si O O O O Si O O O O Hf O O Hf O O O O O O O Hf O O O O O O Hf O O O O Hf O O O Hf Hf O O Hf Hf O O O O O O O O Hf O Hf O Hf Hf O Hf O Hf O Hf O Hf Hf O Hf O O Hf O Hf Hf O O Hf O Hf O O Ce O O Ce O O O O O Ce O O O O O Ce O Ce Ce Ce Ce O", "tags": "111010100010011100000100100111111011000101011111000100100001010010110010122222112211112221212122112212111122211111121222122221212111212122211211111111111111111111111111", "positions_angstrom": [[0.559, 3.464, 12.255], [2.432, 5.933, 12.104], [0.018, 1.478, 10.59], [10.174, 3.996, 5.493], [7.432, 2.667, 13.358], [6.128, 1.006, 5.971], [2.286, 2.873, 10.128], [4.032, 7.667, 8.594], [0.287, 7.834, 7.809], [8.171, 8.088, 8.158], [4.4, 9.239, 13.767], [9.475, 1.37, 5.884], [5.433, 10.312, 6.865], [3.302, 4.148, 9.823], [9.73, 8.62, 10.125], [8.484, 2.172, 12.196], [9.619, 8.668, 8.558], [2.504, 10.096, 7.126], [2.319, 4.42, 5.871], [2.261, 8.677, 6.324], [0.765, 8.012, 6.264], [6.919, 7.019, 10.246], [1.303, 0.606, 6.754], [10.314, 9.224, 5.653], [8.835, 6.948, 12.109], [5.412, 8.695, 6.547], [7.575, 3.194, 5.795], [3.19, 5.462, 14.74], [3.562, 8.797, 12.438], [4.751, 4.14, 10.525], [7.216, 7.233, 11.83], [9.029, 1.029, 11.126], [10.337, 4.062, 10.02], [4.936, 7.294, 7.29], [6.047, 3.377, 11.112], [0.804, 2.879, 10.777], [6.409, 2.52, 8.097], [6.594, 1.3, 9.158], [6.242, 6.45, 7.737], [2.561, 5.355, 10.594], [8.523, 5.543, 8.716], [0.056, 9.508, 16.221], [10.264, 0.127, 6.538], [8.063, 0.958, 9.82], [4.74, 5.663, 15.173], [3.45, 7.161, 12.401], [5.986, 3.079, 12.738], [7.67, 7.581, 15.288], [9.132, 2.937, 6.201], [0.816, 5.0, 6.125], [6.099, 10.469, 8.348], [1.847, 7.958, 10.329], [6.217, 2.586, 6.472], [9.75, 4.507, 8.59], [2.912, 4.868, 13.268], [9.269, 3.171, 7.805], [0.504, 5.069, 7.723], [4.152, 6.164, 6.413], [0.719, 6.55, 5.561], [4.065, 9.169, 10.901], [3.755, 4.588, 6.644], [6.532, 6.145, 12.841], [2.544, 9.824, 8.719], [3.454, 4.271, 8.208], [0.851, 6.279, 12.351], [7.463, 6.754, 8.73], [7.453, 4.173, 10.927], [3.928, 2.389, 18.798], [3.888, 0.28, 6.724], [4.923, 3.544, 6.145], [3.146, 8.612, 9.64], [9.679, 10.195, 8.0], [8.726, 9.273, 18.806], [2.675, 2.402, 22.487], [10.45, 2.394, 22.682], [4.079, 7.644, 22.977], [2.708, 0.646, 24.438], [7.959, 0.646, 24.439], [7.727, 2.354, 20.231], [4.578, 5.783, 19.076], [10.443, 5.891, 22.686], [7.953, 4.145, 24.453], [5.416, 8.164, 16.768], [1.301, 4.158, 20.813], [1.32, 7.385, 20.329], [5.994, 3.546, 16.372], [9.326, 4.141, 22.978], [2.703, 4.143, 24.448], [0.269, 0.639, 24.497], [3.768, 7.671, 20.745], [2.667, 5.888, 22.49], [3.736, 9.541, 18.84], [7.917, 5.889, 22.492], [4.96, 7.79, 18.865], [7.926, 2.405, 22.492], [10.45, 9.389, 22.678], [2.064, 9.422, 12.67], [8.166, 4.015, 13.958], [1.417, 2.394, 24.07], [7.956, 7.642, 24.443], [6.465, 0.697, 20.64], [5.515, 7.649, 24.507], [2.77, 5.782, 20.362], [10.436, 0.791, 19.032], [9.956, 8.109, 16.977], [6.338, 7.738, 20.562], [4.079, 4.145, 22.977], [6.668, 2.397, 24.074], [5.196, 9.393, 22.686], [7.234, 1.498, 14.433], [9.077, 0.599, 20.718], [9.038, 4.147, 20.804], [2.46, 6.905, 14.995], [6.758, 1.692, 18.381], [9.962, 5.887, 18.558], [0.265, 7.642, 24.502], [5.044, 0.653, 19.092], [5.519, 0.645, 24.5], [9.331, 7.64, 22.974], [5.512, 4.145, 24.506], [10.162, 7.804, 19.238], [4.085, 0.647, 22.974], [2.704, 7.642, 24.445], [6.663, 5.894, 24.078], [5.2, 2.398, 22.684], [7.533, 9.452, 20.432], [5.193, 5.897, 22.691], [2.374, 9.368, 20.36], [2.674, 9.392, 22.489], [0.031, 4.08, 19.326], [7.557, 8.469, 17.191], [9.906, 9.459, 14.714], [1.416, 9.389, 24.07], [7.026, 6.781, 18.217], [7.926, 9.392, 22.49], [2.549, 2.424, 20.395], [0.262, 4.141, 24.504], [9.336, 0.641, 22.972], [6.666, 9.394, 24.072], [3.839, 0.675, 20.822], [4.81, 0.64, 16.778], [1.412, 5.889, 24.074], [3.094, 7.393, 17.646], [6.499, 1.526, 16.434], [1.181, 2.426, 18.817], [2.619, 4.592, 16.008], [6.782, 5.678, 14.901], [6.887, 8.709, 12.394], [10.242, 0.355, 17.038], [4.322, 4.169, 17.625], [6.543, 3.945, 19.92], [7.441, 10.183, 16.146], [5.835, 1.873, 10.461], [1.358, 0.687, 20.596], [6.282, 9.45, 18.721], [1.485, 6.51, 16.914], [1.661, 9.241, 16.111], [2.01, 5.073, 18.55], [9.196, 10.256, 12.102], [0.878, 9.412, 18.973], [8.977, 7.689, 20.839], [9.345, 4.801, 12.086], [9.207, 2.519, 18.861], [7.326, 5.818, 20.233], [7.914, 9.662, 13.979], [3.762, 9.094, 15.886], [0.367, 8.485, 11.857], [3.807, 4.093, 20.92]]}, "structure_after_r2SCAN": {"cell_angstrom": [10.5, 10.5, 30.0], "elements": "O Si O O Si O O O O O O O Si Si O O Si Si O O Si O O O O O O Si Si O Si Si O Si Si Si O Si O O O Si Si O O O O O Si Si O O Si Si O O O O O O Si O O O O Si O O O O Si O O O O Hf O O Hf O O O O O O O Hf O O O O O O Hf O O O O Hf O O O Hf Hf O O Hf Hf O O O O O O O O Hf O Hf O Hf Hf O Hf O Hf O Hf O Hf Hf O Hf O O Hf O Hf Hf O O Hf O Hf O O Ce O O Ce O O O O O Ce O O O O O Ce O Ce Ce Ce Ce O", "tags": "111010100010011100000100100111111011000101011111000100100001010010110010122222112211112221212122112212111122211111121222122221212111212122211211111111111111111111111111", "positions_angstrom": [[0.438, 3.386, 12.26], [2.288, 5.834, 11.957], [-0.028, 1.42, 10.614], [10.174, 3.996, 5.493], [7.334, 2.55, 13.374], [6.128, 1.006, 5.971], [2.222, 2.833, 10.129], [4.032, 7.667, 8.594], [0.287, 7.834, 7.809], [8.171, 8.088, 8.158], [4.377, 8.907, 13.767], [9.475, 1.37, 5.884], [5.433, 10.312, 6.865], [3.232, 4.107, 9.792], [9.697, 8.607, 10.136], [8.398, 2.118, 12.202], [9.619, 8.668, 8.558], [2.504, 10.096, 7.126], [2.319, 4.42, 5.871], [2.261, 8.677, 6.324], [0.765, 8.012, 6.264], [6.859, 6.961, 10.21], [1.303, 0.606, 6.754], [10.314, 9.224, 5.653], [8.657, 6.839, 12.174], [5.412, 8.695, 6.547], [7.575, 3.194, 5.795], [2.914, 5.046, 14.532], [3.501, 8.638, 12.408], [4.641, 4.093, 10.574], [7.072, 7.136, 11.792], [8.982, 0.983, 11.142], [10.284, 4.016, 10.029], [4.936, 7.294, 7.29], [5.947, 3.333, 11.127], [0.742, 2.831, 10.777], [6.409, 2.52, 8.097], [6.594, 1.3, 9.158], [6.242, 6.45, 7.737], [2.437, 5.35, 10.426], [8.523, 5.543, 8.716], [-0.163, 8.972, 16.03], [10.264, 0.127, 6.538], [8.044, 0.939, 9.824], [4.454, 5.105, 15.008], [3.329, 7.011, 12.33], [5.894, 2.999, 12.747], [7.45, 7.339, 15.045], [9.132, 2.937, 6.201], [0.816, 5.0, 6.125], [6.099, 10.469, 8.348], [1.805, 7.964, 10.334], [6.217, 2.586, 6.472], [9.75, 4.507, 8.59], [2.739, 4.631, 12.99], [9.269, 3.171, 7.805], [0.504, 5.069, 7.723], [4.152, 6.164, 6.413], [0.719, 6.55, 5.561], [4.031, 9.088, 10.916], [3.755, 4.588, 6.644], [6.236, 6.078, 12.714], [2.544, 9.824, 8.719], [3.454, 4.271, 8.208], [0.708, 6.17, 12.225], [7.463, 6.754, 8.73], [7.355, 4.137, 10.945], [3.458, 1.801, 18.558], [3.888, 0.28, 6.724], [4.923, 3.544, 6.145], [3.115, 8.589, 9.626], [9.679, 10.195, 8.0], [8.368, 8.936, 18.578], [2.184, 1.848, 22.257], [9.958, 1.839, 22.452], [3.588, 7.089, 22.748], [2.216, 0.091, 24.208], [7.468, 0.091, 24.209], [7.26, 1.782, 20.043], [4.53, 5.322, 18.889], [9.952, 5.336, 22.456], [7.462, 3.59, 24.223], [5.275, 7.366, 16.631], [0.851, 3.645, 20.487], [0.848, 6.646, 19.862], [5.548, 3.021, 16.269], [8.835, 3.586, 22.748], [2.212, 3.588, 24.218], [-0.223, 0.084, 24.267], [3.27, 7.128, 20.515], [2.176, 5.334, 22.26], [3.263, 9.023, 18.606], [7.425, 5.334, 22.262], [4.499, 7.333, 18.734], [7.435, 1.85, 22.262], [9.959, 8.834, 22.449], [2.049, 9.31, 12.742], [8.008, 3.92, 13.977], [0.926, 1.839, 23.84], [7.465, 7.087, 24.213], [5.998, 0.128, 20.439], [5.024, 7.094, 24.277], [2.328, 5.22, 20.156], [9.94, 0.161, 18.821], [9.656, 7.606, 16.729], [5.874, 7.239, 20.345], [3.588, 3.59, 22.747], [6.177, 1.842, 23.844], [4.705, 8.838, 22.456], [7.118, 1.319, 14.383], [8.605, 0.065, 20.551], [8.564, 3.601, 20.536], [2.254, 6.512, 14.82], [6.283, 1.152, 18.193], [9.905, 5.197, 18.058], [-0.226, 7.087, 24.272], [4.582, 0.124, 18.906], [5.028, 0.09, 24.27], [8.84, 7.085, 22.745], [5.021, 3.59, 24.276], [9.596, 7.145, 18.916], [3.594, 0.092, 22.744], [2.213, 7.087, 24.215], [6.172, 5.339, 23.848], [4.709, 1.843, 22.455], [7.131, 8.919, 20.211], [4.701, 5.342, 22.461], [1.884, 8.823, 20.128], [2.182, 8.837, 22.259], [-0.49, 3.453, 19.072], [7.22, 8.046, 17.018], [9.819, 8.959, 14.464], [0.925, 8.834, 23.84], [7.498, 6.38, 18.182], [7.434, 8.837, 22.26], [2.076, 1.879, 20.136], [-0.229, 3.586, 24.274], [8.845, 0.086, 22.742], [6.175, 8.839, 23.842], [3.352, 0.109, 20.592], [4.438, 0.039, 16.53], [0.921, 5.334, 23.844], [2.876, 6.801, 17.444], [6.088, 1.055, 16.268], [0.685, 1.865, 18.59], [2.227, 4.136, 15.691], [6.455, 5.546, 14.728], [6.747, 8.635, 12.283], [9.978, -0.169, 16.789], [3.936, 3.683, 17.47], [6.041, 3.33, 19.771], [7.17, 9.814, 15.976], [5.796, 1.842, 10.452], [0.882, 0.129, 20.34], [5.859, 8.912, 18.485], [1.171, 5.955, 16.742], [1.432, 8.676, 16.048], [1.996, 4.425, 18.271], [9.122, 10.207, 12.113], [0.362, 8.775, 18.83], [8.554, 7.179, 20.609], [9.24, 4.713, 12.085], [8.703, 1.898, 18.621], [6.724, 5.25, 20.069], [7.803, 9.489, 13.876], [3.519, 8.543, 15.741], [0.306, 8.421, 11.892], [3.365, 3.536, 20.664]]}, "run_times": ["melt and quench of 2 cells with the learned potential PET-MAD, 64 runs (168 atoms): 2,114 to 5,692 s each on 4 vCPUs (AMD EPYC, Intel Xeon).", "r²SCAN relaxation, 128 runs (168 atoms): 595 to 18,327 s each on 16 vCPUs (AMD EPYC, Intel Xeon).", "HSE06 single point, 4 runs (168 atoms): 548 to 1,435 s each on 16 vCPUs (AMD EPYC, Intel Xeon)."]}